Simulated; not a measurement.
{"step": "SiHCl3* → SiCl3* + H*", "covered_by": "Co*, 24 in the cell, or 20.5 a nm²", "face": "CoSi(100)", "about": "Part of a network of reactions for the thermal atomic layer deposition of CoSi on itself. The slab was cut from the crystal at rev-vdW-DF2's lattice (a = 4.419 Å), and is 7.5 Å thick, with its lowest 50% of atoms held and Co and Si outermost. In rev-vdW-DF2 it had the lowest surface energy, by only 1 to 3%, of 29 endings of 6 low-index faces that aren't polar, each in its smallest cell, at chemical potentials midway between those of the film's equilibria with its two neighbouring solids. In rev-vdW-DF2's tests of this slab with Cl, CO and an adatom, a finer k-mesh than the energies' moved an energy of adsorption by up to 0.008 eV (0.5%), a wider cell (where the site was the same) by 0.005 eV (0.3%), and more held layers by 0.01 eV (0.7%), where the percentages are of those energies' mean size. The clean slab has no moment in rev-vdW-DF2, but r²SCAN+rVV10 has a magnetic state that is 20 meV an atom lower, which isn't used.", "method": "Plane-wave PAW DFT in our DFT code. rev-vdW-DF2 made the structures and vibrations, from starts that learned potentials proposed, and r²SCAN+rVV10, optB88-vdW and RPBE are single points on those structures. optB88-vdW is close kin to rev-vdW-DF2, so their agreement shows little. RPBE has no dispersion, so it binds large fragments too weakly, to the slab and to each other. A star marks what is adsorbed. Energies are electronic, with no zero-point energy unless they say so. PET-MAD ran with D3 dispersion. The slab is Co48Si48, with its lowest 48 atoms held, in a cell of 1.17 nm² by 27.5 Å, with a dipole correction. Its k-mesh is 2×2 shifted for structures and 3×3 for energies, which are extrapolated from a Gaussian smearing of 0.2 eV. Each energy had a search for lower electronic states. rev-vdW-DF2's also tested for a magnet, and the other methods have spin only where it found one. In a bond or a structure the slab's atoms are marked (s) and the layer's (l), and z is from the slab's highest atom under the layer alone. Atoms count as bonded within 1.22 times the sum of their covalent radii plus 0.1 Å, and hollows of different stacking aren't told apart. Wavenumbers are with the slab held still, so by the reduced mass the stretch of a bond to one of its atoms is too low, by up to about half where that atom is much the lighter. The layer is held still too, so the stretch of a heavy atom's bond to one of its light atoms can be several times too low. The layer serves as the surface. Its atoms stay near their places in the lowest arrangement found in which all touch the slab, and none of the slab's moves by over about 1.8 Å. Each energy is taken against that layer alone. Whatever the equation names is added to the whole layer. Whether such a layer would form, or last at a process's temperature, isn't tested here. Each reactant and product is at its lowest found, in a cell of its own with the whole layer. But SiHCl3* was sought by landing the free molecule, so a lower form may lie behind a barrier. A path may pass through such a form, and the values still count from the given one.", "the_layer_alone_in_rev-vdW-DF2": {"copies_by_their_bonds": {"Co to 1 Co and 1 Si": 12, "Co to 2 Co and 3 Si": 6, "Co to 3 Co and 2 Si": 6}, "contacts_of_bonding_length_between_copies": {"Co–Co": 72}}, "search": "The learned potential PET-MAD began 36 scans and 80 guesses with the bonds half made, and refined the lowest. DFT tried 2 of its lowest paths, and a lower one may exist. Moves between sites are taken to be faster than the step.", "known_errors": ["Against 15 barriers of small molecules on Ru, Rh, Ir and NiAl, derived from measurements (three are those of functionals that match molecular beams, one of them RPBE), the mean absolute error was 0.41 eV (46% of the mean size) in rev-vdW-DF2, 0.50 (55%) in r²SCAN+rVV10, 0.35 (39%) in optB88-vdW and 0.16 (18%) in RPBE. On average rev-vdW-DF2 put the 7 from the gas 0.56 eV (77%) too low, the 5 splittings on the surface 0.29 eV (31%) too low and the 3 recombinations 0.28 eV (22%) too high. In rev-vdW-DF2, 29 differences between them of over 0.2 eV (0.87 on average) were 58% off, and 86% had the right sign. So rev-vdW-DF2 missed our pass mark (0.2 eV and 25%, with differences under 50% off and 85% right in sign). RPBE met it. Trends between faces are barely tested. No measured case had a halogen, a precursor or a large ligand, or was on Mo or a silicide.", "That check is of clean faces. Among spectators only two values were checked, water's binding among O on Ru and CO's barrier to burning among O on Rh (with 0.44 of a layer, against the measured 0.5), and the mean absolute error was 0.18 eV (20% of the mean size) in rev-vdW-DF2, 0.33 (37%) in r²SCAN+rVV10, 0.18 (21%) in optB88-vdW and 0.27 (30%) in RPBE. These are too few for a pass.", "A lower arrangement may exist. A fragment that is no step's reactant has seldom had such a start.", "Of 161 random states and tops on covered faces, a search twice as long from another seed found one lower by over 0.1 eV for 29 (18%), by 1.12 eV at most, and only a higher one for 25. It found one for 1 of the 2 that had none.", "In 14 random cases with no spin in the narrower cells, VASP's r²SCAN+rVV10 gave the saddles' heights over their two ends within 0.008 eV of this program's on average (1.0% of their mean size), and 0.04 eV at worst."], "outcome": "On the lowest proposed path DFT couldn't converge this step's saddle, so the barrier is only an estimate, which may be too high or too low. The top is no stationary point: DFT relaxed it with its reacting coordinates held where PET-MAD's path was highest, and with springs on any other bond within the adsorbate that was about to part. Its distances from the slab were held too, as a first relaxation slid away from that point or was otherwise unsound. ", "top_above_the_reactants_eV": {"clean": {"r²SCAN+rVV10": -0.05, "optB88-vdW": 0.15, "RPBE": 0.04}}, "top_above_the_free_molecule_eV": {"clean": {"r²SCAN+rVV10": -1.32, "optB88-vdW": -1.04, "RPBE": 0.04}}, "in_rev-vdW-DF2": {"apart": {"SiHCl3*": "Cl to 1 Co (×2)", "H*": "H to 3 Co"}, "at_the_top": {"bonds_to_the_slab_Å": {"Cl1–Co(l)": [2.29], "Cl4–Co(l)": [2.3], "Cl5–Co(l)": [2.23]}, "own_bonds_Å": {"Cl1–Si2": 2.08, "Si2–H3": 1.47, "Si2–Cl4": 2.07, "Si2–Cl5": 2.09}, "bader_charge_e": -0.09, "bader_charges_e": {"Cl1": -0.72, "Si2": 2.69, "H3": -0.61, "Cl4": -0.73, "Cl5": -0.72}, "work_function_eV": {"the_layer_alone": 5.01, "with_it": 4.04}, "moment_of_the_cell_μB": {"the_layer_alone": 41.32, "with_it": 39.5}, "wavenumbers_cm-1": "18i 37 44 92 130 135 153 173 202 368 488 513 683 688 2263", "structure_Å": "Cl1 0.00 0.00 4.36; Si2 -0.35 -1.98 4.90; H3 -0.39 -2.00 6.37; Cl4 1.16 -3.26 4.30; Cl5 -2.24 -2.65 4.30; Co(l) 0.60 -0.24 2.16; Co(l) 1.44 -2.53 2.13; Co(l) -2.45 -3.34 2.19"}}, "notes": ["SiHCl3* is bound differently on the clean face (Si to 1 Co; Cl to 1 Co (×2)), so the two faces' values are of unlike states.", "SiHCl3* is taken as it lands from the gas, with no full bond from its Si to the slab. A form with one may be much lower, and may be the one in which it lands on another face.", "On the clean face, the Si–H distance is already 1.96 Å in the minimum before the saddle, which is past what counts as a bond. ", "Past the top further bonds part, to give 3 Cl* + H* + Si*, so the path doesn't end at the equation's products.", "The two faces' tops are bound in unlike ways, so their difference includes a change of path.", "Where a top lies below the reactants or the products, the barrier is only the rise to the higher of those.", "In RPBE the reactant lies above the free molecule at this structure, so barriers and rates from that state mean little there."], "doubts": ["Some of these results are doubtful; see the notes after them."], "notes_on_the_results": {"doubts": ["SiHCl3* has a moment, but r²SCAN+rVV10 would make the whole slab a magnet. So that method ran without spin, and its energy includes rev-vdW-DF2's change with spin, of -4.67 eV.", "On PET-MAD 79 of 112 starts of SiHCl3* broke up, so it may split as it lands. Its state is only the lowest that stayed whole.", "SiHCl3* on the clean face has a pose 0.54 eV lower in rev-vdW-DF2 that counts as broken, though its Si–H distance is only 1.91 Å, so its energy depends on where a bond is taken to end.", "In rev-vdW-DF2 4 of 5 starts of SiHCl3* on the clean face didn't stay as they were. The lowest of those became SiCl3* + H*, 0.54 eV below the given state, which may be short-lived.", "On PET-MAD 16 of 112 starts of SiHCl3* on the clean face broke up, so it may split as it lands. Its state is only the lowest that stayed whole.", "H* has a moment, but r²SCAN+rVV10 would make the whole slab a magnet. So that method ran without spin, and its energy includes rev-vdW-DF2's change with spin, of -4.86 eV.", "The top has a moment, but r²SCAN+rVV10 would make the whole slab a magnet. So that method ran without spin, and its energy includes rev-vdW-DF2's change with spin, of -4.31 eV.", "The layer alone has a moment, but r²SCAN+rVV10 would make the whole slab a magnet. So that method ran without spin, and its energy includes rev-vdW-DF2's change with spin, of -4.89 eV."]}, "run_times": ["a search for a fragment's layers with the learned potential PET-MAD (124 atoms): 4,373 s on 16 vCPUs (AMD EPYC).", "anneals by molecular dynamics, and relaxations with a learned potential, and not DFT (120 atoms): 119 s on one shared H100.", "relaxations with a learned potential, and not DFT (120 atoms): 2 s on one shared H100.", "rev-vdW-DF2 relaxation of a slab in our DFT code, 4 runs (120 atoms): 285 to 376 s each on 16 vCPUs (AMD EPYC).", "rev-vdW-DF2 single point on a slab in our DFT code, with a search for lower electronic states, 3 runs (120 to 125 atoms): 245 to 279 s each on 32 vCPUs (AMD EPYC).", "a search for a fragment's poses with the learned potential PET-MAD (125 atoms): 2,045 s on 16 vCPUs (Intel Xeon).", "a search for a step's saddles with the learned potential PET-MAD (125 atoms): 5,843 s on 16 vCPUs (AMD EPYC).", "rev-vdW-DF2 search for a saddle and its ends in our DFT code, with the learned potential PET-MAD choosing the steps (125 atoms): 25,233 s on 16 vCPUs (Intel Xeon).", "r²SCAN+rVV10 single point on a slab in our DFT code, with a search for lower electronic states, 2 runs (120 to 125 atoms): 289 to 548 s each on 16 vCPUs (AMD EPYC, Intel Xeon).", "rev-vdW-DF2 single point on a slab in our DFT code, with a search for lower electronic states, 3 runs (120 to 125 atoms): 103 to 682 s each on 16 vCPUs (AMD EPYC, Intel Xeon).", "optB88-vdW single point on a slab in our DFT code, with a search for lower electronic states, 2 runs (120 to 125 atoms): 281 to 316 s each on 32 vCPUs (AMD EPYC).", "RPBE single point on a slab in our DFT code, with a search for lower electronic states, 2 runs (120 to 125 atoms): 314 to 502 s each on 32 vCPUs (AMD EPYC).", "rev-vdW-DF2 relaxation of a held top in our DFT code, with the learned potential PET-MAD choosing the steps (125 atoms): 409 s on 16 vCPUs (Intel Xeon).", "rev-vdW-DF2 force constants of an adsorbate by finite differences in our DFT code (125 atoms): 2,216 s on 16 vCPUs (Intel Xeon)."]}